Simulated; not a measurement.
{"material": "amorphous InGaZnO₄", "defect": "Sr in place of In", "method": "These results are calculated by density functional theory, in the hybrid HSE06 unless a key names another functional. The film is modelled by 6 periodic cells, with no surface, which were chosen from 8 for a low energy and a wide gap. First the learned potential PET-MAD-S 1.6 quenched them from the melt at about 60 K/ps, with springs to keep hot anions from pairing. r²SCAN then aged each by keeping whichever of over 100 local disturbances lowered it, and r²SCAN+rVV10 relaxed it to zero stress. Plain r²SCAN then relaxed its atoms once more. Each site is a random In atom of a cell. The film only relaxes about the defect, and isn't melted or annealed with it, so an impurity that was there during growth may be bonded otherwise. Our plane-wave PAW DFT code relaxed each charge at fixed volume and spin, first in r²SCAN (500 eV) from distorted starts and from the neighbouring charges' structures, and then in HSE06 (450 eV) from the best of those, at the k-point (¼, ¼, ¼), with Γ too for the band edges. Spin–orbit coupling and zero-point motion are left out. Charged cells have Kumagai and Oba's correction, and vertical levels that of Gake et al., both in our own code, with the film's dielectric constants from perturbation theory in r²SCAN, at Γ in one to three of its cells.", "known_error": "In our tests, mostly on vacancies, H and main-group guests in oxides and nitrides, a site's thermodynamic level in HSE06 moved by 0.05 eV in VASP at the same structures (root mean square), by 0.2 in a cell four times as large, and by 0.2 with 60% more starts, which moved a mean of six sites by 0.1. Most hardly moved, and a few by 1 eV or more. Those starts moved HSE06's vertical levels by 0.4 eV, and formation energies in both HSE06 and r²SCAN by 0.2, apart from two sites in Si₃N₄. Where we compared them, HSE06's gaps of such cells lay from about 1.5 eV under measured ones (SiO₂ and AlN) to about 1 over (Nb₂O₅), so whether a level near an edge is in a real film's gap isn't settled.", "check_against_measurements": "In HSE06, eleven vertical levels in amorphous oxides were 0.9 eV from measured absorption, photoemission and detrapping energies (root mean square), which misses our bar of 0.6, though an absorption also has the attraction that these leave out. The error in a change was 1.2 eV, against 2.1 for predicting none. HSE06's thermodynamic levels in two silicate glasses failed against redox potentials in melts: under 80% of pairs were in order, and changes were worse than predicting none. A melt compensates each charge and these cells don't, and the errors follow the defect's charge, by about 1 eV for each unit.", "definitions": "A level is the Fermi level at which two relaxed charges are equal in energy, whatever barrier lies between them. A vertical level keeps the atoms of its first charge, and has no attraction between electron and hole. Each method's edges are its own highest filled and lowest empty levels of the same cell with nothing added. They can be tail states, and they and the film's own traps can lie on the miscoordinated atoms that a fast quench leaves. U is the level at which a charge gains an electron less that at which it loses one. It is given only at sites where every carrier is on or beside the defect, and the spin on the Sr changes in both steps with no bond between anions made or broken, so its mean needn't be the difference of the mean levels. A carrier counts as spread if under about half of it lies in a sphere of 15 atoms' volume. So small a cell can't hold a shallow, hydrogen-like state. A state with no unpaired electron is spin-restricted. Each method has its own state of each charge, which is the lowest that it found, except that one with a spread carrier has to be 0.7 eV lower to count, and one with a carrier trapped elsewhere 0.5 eV. Charges that weren't tried can be lower, as the film itself can trap further carriers. A bond is any contact within 0.45 Å of the covalent radii's sum that no third atom bridges at over 80°. Formation energies have the Fermi level at the method's own valence edge, and exchange atoms with fcc Sr and tetragonal In. They leave out what the glass itself gained, where undoing the defect shows a gain. If the Sr held all the change, its formal valence would be the charge plus 3. An atom's spin or share is that in its Voronoi cell.", "charges_tried": ["0", "−1"], "site": "4 of 6", "place_angstrom": [7.14, 10.53, 5.3], "bonds_of_the_In_that_was_there_in_r2scan": "O at 2.06, O at 2.12, O at 2.20, O at 2.20, O at 2.35, O at 2.37 Å", "the_host_cells_atoms_by_number_of_bonds_in_r2scan": {"Ga": {"4": 9, "5": 5, "6": 1}, "In": {"5": 5, "6": 10}, "O": {"3": 24, "4": 36}, "Zn": {"4": 11, "5": 4}}, "structure_before_relaxing_made_from_the_r2scan_host": {"lattice_angstrom": [[10.903, -0.011, -0.027], [-0.012, 10.698, -0.102], [-0.027, -0.1, 10.955]], "positions_angstrom": {"Ga1": [5.69, 5.49, 4.15], "Ga2": [9.83, 1.01, 4.79], "Ga3": [9.52, 4.23, 11.1], "Ga4": [4.11, -0.54, 3.29], "Ga5": [3.78, 9.61, 0.17], "Ga6": [2.34, 6.7, 9.95], "Ga7": [9.78, 8.36, 5.24], "Ga8": [8.16, 7.44, -0.08], "Ga9": [10.02, 4.22, 5.88], "Ga10": [1.46, 1.82, 6.13], "Ga11": [1.55, 4.39, 7.52], "Ga12": [-0.01, 6.71, 0.47], "Ga13": [7.14, 2.9, 5.71], "Ga14": [5.01, 8.21, 5.47], "Ga15": [5.27, 1.11, 8.09], "In16": [8.59, 1.51, 8.51], "In17": [2.72, 9.09, 8.07], "In18": [6.26, 4.55, 12.26], "In19": [7.21, 10.22, 10.59], "In20": [3.75, 6.66, 1.92], "In21": [1.58, 0.93, 1.96], "In22": [9.68, 1.56, 0.81], "In23": [7.26, 4.57, 8.95], "In24": [11.16, 9.44, 10.3], "In25": [0.88, 8.36, 2.6], "In26": [9.12, 5.59, 3.28], "In27": [4.13, 5.8, 7.1], "In28": [4.2, 4.17, -1.23], "In29": [3.87, 2.98, 3.33], "O30": [9.85, 7.59, 10.16], "O31": [3.21, 2.49, 10.66], "O32": [10.76, 5.06, 7.33], "O33": [8.02, 0.63, 1.49], "O34": [9.54, 3.87, 1.92], "O35": [7.96, 1.67, 4.49], "O36": [6.08, 3.6, 10.45], "O37": [9.01, 0.54, 6.68], "O38": [3.69, 0.23, 8.37], "O39": [5.23, 7.38, 3.78], "O40": [9.3, 10.7, 9.89], "O41": [10.69, 9.85, 1.39], "O42": [1.63, 2.57, 7.81], "O43": [3.7, 7.79, 6.78], "O44": [4.45, 4.93, 2.85], "O45": [3.91, 9.66, 4.97], "O46": [2.21, 10.51, 0.02], "O47": [7.72, 8.63, 1.25], "O48": [5.56, 3.63, 4.93], "O49": [2.52, 4.99, 6.0], "O50": [9.61, 8.48, 7.1], "O51": [2.04, 9.99, 3.12], "O52": [8.32, 4.37, 5.25], "O53": [5.74, 2.71, 2.07], "O54": [2.07, 6.73, 3.03], "O55": [0.3, 5.04, -0.19], "O56": [-0.04, 4.95, 4.36], "O57": [3.71, 8.11, 9.82], "O58": [3.05, 5.4, 11.16], "O59": [10.59, 1.43, 3.07], "O60": [8.25, 6.23, 7.98], "O61": [0.65, 8.06, 4.85], "O62": [8.11, 5.48, 10.88], "O63": [6.79, 0.59, 8.94], "O64": [1.24, 7.59, 8.7], "O65": [5.65, 6.68, 0.85], "O66": [0.68, 2.01, 0.3], "O67": [3.73, 1.06, 2.41], "O68": [1.96, 3.17, 2.44], "O69": [5.79, 6.15, 5.9], "O70": [6.55, 8.85, 6.33], "O71": [7.79, 3.18, 7.49], "O72": [5.41, 5.67, 8.77], "O73": [10.7, 2.55, 5.58], "O74": [2.7, 5.26, 8.66], "O75": [1.02, 10.36, 8.58], "O76": [4.71, 2.93, 8.02], "O77": [8.9, 2.84, 10.13], "O78": [7.13, 5.43, 2.98], "O79": [0.73, 0.15, 5.84], "O80": [7.06, 8.27, 9.62], "O81": [9.15, 9.87, 4.26], "O82": [2.93, 2.13, 5.09], "O83": [6.08, 10.27, 3.39], "O84": [8.66, 7.05, 4.75], "O85": [10.09, 7.01, 2.05], "O86": [5.94, 1.32, 6.31], "O87": [4.17, 8.82, 1.79], "O88": [1.47, 7.77, 0.44], "O89": [5.23, 10.69, 0.02], "Zn90": [7.69, 8.19, 7.76], "Zn91": [10.29, 6.86, 8.16], "Zn92": [1.55, 6.1, 4.72], "Zn93": [0.2, 3.35, 3.21], "Zn94": [1.78, 3.77, 0.58], "Zn95": [10.51, 10.23, 7.29], "Zn96": [5.43, 7.18, 9.97], "Zn97": [4.33, 2.7, 6.2], "Zn98": [8.96, 9.74, 2.29], "Zn99": [1.98, 9.57, 5.04], "Zn100": [7.74, 6.07, 6.13], "Zn101": [6.83, 1.35, 2.84], "Zn102": [2.18, 1.23, 9.48], "Zn103": [4.72, 1.74, 0.7], "Zn104": [6.16, 8.3, 2.34], "Sr105": [7.14, 10.53, 5.3]}}, "gap_in_hse06_ev": 2.78, "gap_in_r2scan_ev": 1.63, "levels": [{"charges": "0/−1", "above_valence_edge_in_hse06_ev": 0.97, "below_conduction_edge_in_hse06_ev": 1.81, "above_valence_edge_in_r2scan_ev": 0.26, "notes_on_hse06": ["Here the spin changes on the atoms beside the Sr, and hardly on the Sr itself."]}], "vertical_levels": [{"from_charge": "0", "to_charge": "−1", "above_valence_edge_in_hse06_ev": 2.76, "below_conduction_edge_in_hse06_ev": 0.03}], "states_in_hse06": [{"charge": "0", "unpaired_electrons": 1, "carriers": "on or beside the defect", "lowest_of_the_charges_tried_at_fermi_levels": "below 0.97 eV", "formation_energy_in_r2scan_ev": -0.65, "bonds_of_the_added_Sr": "O at 2.31, O at 2.33, O at 2.45, O at 2.49, O at 2.61, O at 2.77, O at 2.80 Å", "atoms_with_most_spin": [{"atom": "O83", "spin": 0.86, "from_the_added_atom_angstrom": 2.4, "bonds": "Ga at 2.00, Zn at 2.10, Sr at 2.45 Å"}, {"atom": "O45", "spin": 0.11, "from_the_added_atom_angstrom": 2.8, "bonds": "Ga at 1.85, Ga at 1.90, Zn at 2.10, Sr at 2.80 Å"}], "other_minima": [{"uncorrected_energy_over_this_in_hse06_ev": 0.1, "unpaired_electrons": 1}, {"uncorrected_energy_over_this_in_hse06_ev": 0.28, "unpaired_electrons": 1}], "unpaired_electrons_tried_in_either_method": [1], "starts": {"HSE06": 4, "r²SCAN": 10}, "largest_force_ev_per_angstrom": 0.039, "relaxed_positions_of_atoms_that_moved_over_0.15_angstrom": {"Ga3": [9.31, 4.09, 11.2], "Ga4": [4.11, -0.71, 3.06], "Ga10": [1.63, 1.7, 6.3], "Ga12": [-0.02, 6.57, 0.57], "Ga15": [5.25, 1.27, 8.14], "In17": [2.6, 9.33, 7.98], "In22": [9.85, 1.24, 0.52], "In23": [7.16, 4.69, 8.85], "In24": [11.24, 9.24, 10.31], "In27": [3.98, 6.04, 7.12], "In29": [4.04, 2.88, 3.33], "O30": [9.91, 7.45, 10.16], "O34": [8.76, 3.86, 1.96], "O35": [8.07, 1.88, 4.47], "O37": [9.23, 0.65, 6.68], "O38": [3.71, 0.33, 8.48], "O39": [4.97, 7.31, 3.76], "O40": [9.23, 10.54, 9.79], "O43": [3.44, 7.99, 6.54], "O45": [4.31, 9.78, 4.78], "O53": [5.89, 2.74, 2.04], "O54": [1.96, 6.63, 2.95], "O55": [0.15, 4.83, 0.17], "O57": [3.69, 8.16, 9.67], "O59": [10.71, 1.47, 3.16], "O64": [1.21, 7.74, 8.69], "O68": [2.09, 3.1, 2.52], "O69": [5.64, 6.11, 5.88], "O70": [6.48, 8.62, 6.43], "O72": [5.31, 5.79, 8.72], "O73": [10.88, 2.51, 5.62], "O75": [0.95, 10.48, 8.8], "O76": [4.68, 3.07, 8.06], "O77": [9.02, 2.65, 10.15], "O78": [7.02, 5.79, 2.97], "O79": [1.4, -0.12, 6.35], "O81": [9.36, 9.93, 4.23], "O83": [6.09, 9.79, 3.02], "O86": [5.93, 1.54, 6.39], "O87": [3.99, 8.68, 1.63], "Zn93": [0.58, 3.22, 3.64], "Zn97": [4.34, 2.88, 6.22], "Zn99": [2.27, 9.38, 5.05], "Zn100": [7.61, 6.24, 6.07], "Zn101": [7.67, 2.23, 2.59], "Zn102": [2.15, 1.28, 9.68], "Zn104": [6.31, 7.83, 2.31], "Sr105": [6.99, 10.49, 5.19]}}, {"charge": "−1", "unpaired_electrons": 0, "lowest_of_the_charges_tried_at_fermi_levels": "above 0.97 eV", "formation_energy_in_r2scan_ev": -0.39, "correction_included_in_hse06_ev": 0.12, "bonds_of_the_added_Sr": "O at 2.29, O at 2.33, O at 2.44, O at 2.50, O at 2.57, O at 2.63 Å", "other_minima": [{"uncorrected_energy_over_this_in_hse06_ev": 0.33, "unpaired_electrons": 0}], "unpaired_electrons_tried_in_either_method": [0], "starts": {"HSE06": 2, "r²SCAN": 9}, "largest_force_ev_per_angstrom": 0.027, "relaxed_positions_of_atoms_that_moved_over_0.15_angstrom": {"Ga2": [9.73, 1.1, 4.73], "O37": [9.16, 0.67, 6.71], "O43": [3.49, 7.78, 6.66], "O70": [6.34, 8.59, 6.6], "O79": [1.01, 0.04, 6.04], "O81": [9.35, 9.92, 4.24], "O83": [6.02, 10.26, 3.14], "Sr105": [7.07, 10.36, 5.35]}}]}